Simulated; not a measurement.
{"material": "rutile TiO₂ with 2 Ga for Ti and 2 Ta for Ti in 8 formula units, in the lowest arrangement found, stress-free", "wanted": "its energy against competing phases", "series": ["rutile TiO₂ with 2 M for Ti and 2 Ta for Ti in 8 formula units, in the lowest arrangement found, stress-free: M changes", "rutile TiO₂ with 2 Ga for Ti in 8 formula units, made neutral, in the lowest arrangement found, stress-free: what makes it neutral changes", "rutile TiO₂ with 2 Ga for Ti and 2 M for Ti in 8 formula units, in the lowest arrangement found, stress-free: M changes", "rutile TiO₂ with n times 1 Ga for Ti and 1 Ta for Ti, in the lowest arrangement found, stress-free: the share changes"], "method": "Plane-wave PAW DFT in VASP 6.6.1 (a patched build, r10), at 0 K and without spin, in a neutral periodic cell, Ti₄Ga₂Ta₂O₁₆. It has a cutoff of 600 eV, mostly the GW potentials, a correction for Pulay stress, and 16 k-points, moved a quarter of a step off Γ. The learned potential PET-MAD relaxed all 30 distinct arrangements of the added and missing atoms. It then searched for distortions from 204 shaken starts, and PBEsol relaxed its lowest 6 minima and went on from the lowest. The arrangements had two searches, of which the second and longer favoured symmetric ones, and replaced the first only if PBEsol put it 3 meV per formula unit lower. As the cell repeats, its added Ta and Ga atoms form an endless network of sites under 4.7 Å apart. Each functional relaxed the atoms and the lattice itself, and went on downhill wherever a vibration at Γ was unstable, alone or with a strain, whose stiffness was taken from the learned potential. So only distortions with this cell's period were tried. Each other phase has its own search and relaxations, in a cell and on a k-mesh of its own. The α-PbO₂-type cell had no test of its vibrations in DFT. HSE06's energies are for the r²SCAN+rVV10 structures, as PBEsol's on a fine k-mesh plus the hybrid's change from it on a coarse one.", "definitions": "A formula unit is that of the undoped host, TiO₂, with its share of any added or missing atoms. Energies have no zero-point or thermal part, and no surfaces. A cell's framework is the bonds of the cations on Ti's sites, up to 1.3 times each one's mean length. The cell counts as its phase while it keeps most of the ideal framework's bonds, gains few others, and keeps roughly its shape, so it may be tilted, distorted, or rebuilt around a dopant. Coordinations are Hoppe's effective ones.", "known_errors": ["Against measurements, where the first method is judged by marks that were set beforehand.", "The enthalpy from undoped rutile to anatase, brookite and α-PbO₂-type TiO₂, in r²SCAN+rVV10, PBEsol, the LDA and HSE06: 3 changes are off by 169%, 287%, 240% and 305% of their mean size (mark 50%); the sign is right in 0, 0, 0 and 0 of 3 (mark 100%). That misses.", "Every method here puts undoped anatase, brookite and α-PbO₂-type TiO₂ below rutile, though all three are measured to lie above it.", "In four cases, finer k-meshes moved these energies by up to 1.5 meV per formula unit (6% of that difference), and HSE06's by up to 4 meV (1% of that one).", "A doped cell is one arrangement, and not an average over them. So the arrangement, and the cell's shape, can decide the sign of a change, and of a trend with the share.", "The learned potential slightly favours polar forms. Of the first 135 cells that were searched again from another seed, two ended lower, by 1 and 4 meV per formula unit. "], "the anatase phase's energy over the rutile one's, in meV per formula unit": {"r²SCAN+rVV10": 32.2, "PBEsol": -29.7, "LDA": 0.9, "HSE06": -62.4, "methods_agree_on_the_sign": "no"}, "the α-PbO₂-type phase's energy over the rutile one's, in meV per formula unit": {"r²SCAN+rVV10": -53.5, "PBEsol": -48.3, "LDA": -60.5, "HSE06": -32.2, "methods_agree_on_the_sign": "yes"}, "changes": {"from": "rutile TiO₂, stress-free", "the anatase phase's energy over the rutile one's, in meV per formula unit": {"r²SCAN+rVV10": 36.5, "PBEsol": 33.1, "LDA": 35.5, "HSE06": 28.9, "methods_agree_on_the_sign": "yes"}, "the α-PbO₂-type phase's energy over the rutile one's, in meV per formula unit": {"r²SCAN+rVV10": -26.9, "PBEsol": -25.9, "LDA": -32.0, "HSE06": -26.0, "methods_agree_on_the_sign": "yes"}}, "each_phase_in_r²SCAN+rVV10": {"rutile": {"space_group": "Cm", "a_b_c_A": [4.617, 4.617, 2.986], "volume_per_formula_unit_A3": 31.82, "mean_bond_A_and_coordination": {"Ta": [1.978, 6.0], "Ti": [1.951, 5.8], "Ga": [1.983, 5.9]}, "framework's_bonds": {"ideal": 48, "lost": 0, "new": 0}, "largest_shift_from_an_ideal_site_A": 0.14, "HSE06_gap_eV": 3.71}, "anatase": {"space_group": "C2/m", "a_b_c_A": [3.797, 3.778, 9.773], "volume_per_formula_unit_A3": 35.04, "mean_bond_A_and_coordination": {"Ti": [1.948, 5.9], "Ga": [1.971, 5.9], "Ta": [1.971, 5.9]}, "framework's_bonds": {"ideal": 48, "lost": 0, "new": 0}, "largest_shift_from_an_ideal_site_A": 0.08, "HSE06_gap_eV": 3.9}, "α-PbO₂-type": {"space_group": "Cc", "a_b_c_A": [4.568, 5.531, 4.927], "volume_per_formula_unit_A3": 31.12, "mean_bond_A_and_coordination": {"Ga": [1.977, 5.9], "Ti": [1.939, 5.4], "Ta": [1.972, 5.7]}, "framework's_bonds": {"ideal": 48, "lost": 0, "new": 0}, "largest_shift_from_an_ideal_site_A": 0.08, "HSE06_gap_eV": 4.43}}, "run_times": ["a search with the learned potential PET-MAD, 3 runs (24 atoms): 84 to 101 s each on 16 vCPUs (AMD EPYC).", "a search with the learned potential PET-MAD, 3 runs (24 atoms): 83 to 130 s each on 32 vCPUs (AMD EPYC, Intel Xeon).", "PBEsol relaxation in VASP, 19 runs (24 atoms): 67 to 605 s each on 16 vCPUs (AMD EPYC, Intel Xeon).", "PBEsol forces on displaced atoms in VASP, 10 runs (24 atoms): 585 to 1,408 s each on 16 vCPUs (AMD EPYC, Intel Xeon).", "r²SCAN+rVV10 relaxation in VASP, 4 runs (24 atoms): 734 to 1,957 s each on 16 vCPUs (AMD EPYC, Intel Xeon).", "PBEsol permittivity and Born charges by perturbation theory in VASP, 3 runs (24 atoms): 585 to 1,189 s each on 16 vCPUs (AMD EPYC).", "r²SCAN+rVV10 forces on displaced atoms in VASP, 7 runs (24 atoms): 832 to 1,159 s each on 16 vCPUs (AMD EPYC, Intel Xeon).", "r²SCAN+rVV10 forces on a crystal that slides across the grid in VASP, 2 runs (24 atoms): 694 to 1,062 s each on 16 vCPUs (Intel Xeon).", "r²SCAN+rVV10 relaxation under constant forces in VASP, 5 runs (24 atoms): 949 to 1,667 s each on 16 vCPUs (AMD EPYC, Intel Xeon).", "r²SCAN+rVV10 levels on a fine mesh in VASP (24 atoms): 562 s on 16 vCPUs (AMD EPYC).", "PBEsol relaxation under constant forces in VASP, 2 runs (24 atoms): 519 to 723 s each on 16 vCPUs (AMD EPYC).", "PBEsol levels on a fine mesh in VASP, 4 runs (24 atoms): 188 to 366 s each on 16 vCPUs (AMD EPYC, Intel Xeon).", "LDA relaxation in VASP, 3 runs (24 atoms): 104 to 760 s each on 16 vCPUs (AMD EPYC).", "LDA forces on displaced atoms in VASP, 4 runs (24 atoms): 137 to 869 s each on 16 vCPUs (AMD EPYC).", "LDA permittivity and Born charges by perturbation theory in VASP (24 atoms): 918 s on 16 vCPUs (AMD EPYC).", "LDA relaxation under constant forces in VASP (24 atoms): 504 s on 16 vCPUs (AMD EPYC).", "LDA levels on a fine mesh in VASP (24 atoms): 412 s on 16 vCPUs (AMD EPYC).", "HSE06 single point in VASP, 3 runs (24 atoms): 1,214 to 2,725 s each on 32 vCPUs (AMD EPYC, Intel Xeon).", "dielectric-dependent hybrid single point in VASP (24 atoms): 962 s on 32 vCPUs (AMD EPYC)."]}